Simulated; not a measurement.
{"formula": "C12H10BrN3O2S", "space_group": "P-1", "property": "band gap", "method": {"name": "HSE06, without phonons or spin–orbit coupling, but for the values that name the coupling", "program": "dft", "known_error": ""}, "notes": ["HSE06's band edges were sought on its k-mesh, at points where the ground state's bands lie at or near their edges, and where its own levels pointed to a narrower gap. So a place that symmetry doesn't fix is usually taken from those bands, and is only rough.", "Coordinates of k are in the reciprocal axes of the conventional cell."], "caution": "The crystal's structure or ground state is in some doubt; see the notes after the results.", "structure": {"cell": {"a": 6.643, "b": 8.12, "c": 12.432, "alpha": 106.85, "beta": 95.65, "gamma": 95.82}, "sites": [["C", "2i", 0.0064, 0.0511, 0.1825], ["C", "2i", 0.065, 0.8722, 0.1549], ["C", "2i", 0.1567, 0.8987, 0.7477], ["C", "2i", 0.2178, 0.0006, 0.6742], ["C", "2i", 0.2466, 0.3426, 0.4304], ["C", "2i", 0.2499, 0.7564, 0.7479], ["C", "2i", 0.3168, 0.4556, 0.3722], ["C", "2i", 0.3235, 0.2642, 0.041], ["C", "2i", 0.3444, 0.1999, 0.4306], ["C", "2i", 0.4147, 0.713, 0.6855], ["C", "2i", 0.4854, 0.432, 0.316], ["C", "2i", 0.4878, 0.8265, 0.6274], ["H", "2i", 0.0541, 0.2195, 0.8324], ["H", "2i", 0.0942, 0.8283, 0.0669], ["H", "2i", 0.1159, 0.3654, 0.4755], ["H", "2i", 0.1478, 0.4318, 0.1258], ["H", "2i", 0.204, 0.8699, 0.2094], ["H", "2i", 0.2011, 0.6772, 0.7998], ["H", "2i", 0.2933, 0.1122, 0.4764], ["H", "2i", 0.3022, 0.0231, 0.0611], ["H", "2i", 0.3234, 0.5184, 0.0518], ["H", "2i", 0.4592, 0.4783, 0.7277], ["O", "2i", 0.1309, 0.1119, 0.6502], ["O", "2i", 0.3927, 0.9659, 0.625], ["N", "2i", 0.0886, 0.1711, 0.1451], ["N", "2i", 0.2376, 0.1358, 0.0782], ["N", "2i", 0.2495, 0.4146, 0.0694], ["S", "2i", 0.4875, 0.7741, 0.0411], ["Br", "2i", 0.1676, 0.6407, 0.3656]], "relaxed_in": "r²SCAN+rVV10", "starting_structure": "a measured one from the Crystallography Open Database"}, "values": {"band_gap_eV": 2.64, "gap_type": "indirect", "valence_top_at": "zone-boundary point k = (0.5, −0.5, 0)", "conduction_bottom_at": "Γ", "least_direct_gap_eV": 2.76, "least_direct_gap_at": "near k = (0.47, 0.04, 0.1)", "band_gap_with_spin_orbit_eV": 2.64}, "ground_state": {"method": "r²SCAN+rVV10", "program": "dft", "energy_above_hull_meV_per_atom": 283, "band_gap_eV": 1.98, "magnetic_order": "none"}, "notes_on_the_results": {"notes": ["Spin–orbit coupling doesn't change the gap in r²SCAN on this structure, and so is taken not to change HSE06's.", "The remaining notes are on the crystal's structure and ground state.", "Its cell's c ends 7% shorter than in the measured structure from which it began. The calculation leaves out thermal and zero-point expansion."]}, "run_times": {"this_property": ["HSE06 single point with band energies (58 atoms, 18 k-points, bands at 8 k-points): 42 s on 32 vCPUs (Intel Xeon).", "r²SCAN single point, 2 runs (58 atoms): 10 s (18 k-points) and 13 s (72 k-points) on 16 vCPUs.", "r²SCAN single point with band energies, 3 runs (58 atoms, 18 k-points): from 8 s (bands at 30 k-points) to 47 s (bands at 110 k-points) on 16 vCPUs, summing to 84 s.", "r²SCAN+SOC single point with band energies (58 atoms, 18 k-points, with a search for the band edges over many further k-points): 36 s on 16 vCPUs (Intel Xeon).", "Together these used 61 vCPU-minutes.", "Of these, the runs added for a study of the band edges with spin–orbit coupling (methods run: r²SCAN, r²SCAN+SOC) used 38 vCPU-minutes.", "A calculation may also rest on runs that weren't added for it."]}}